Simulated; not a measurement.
{"formula": "LaPd4Al6", "space_group": "P-6m2", "property": "plasma frequency and Fermi velocity", "method": {"name": "r²SCAN", "program": "The DFT code and BoltzTraP2 26.3.1", "known_error": "In our tests on 28 metals, its plasma frequencies missed the measured ones by 13% in the median and were mostly too high, most of all in the magnets Fe and FeSn, at 1.7 and 2.6 times the measured."}, "notes": ["BoltzTraP2 interpolated the bands from 629 irreducible k-points. The sums over the Fermi surface are at 300 K, without spin–orbit coupling. The plasma frequency is Drude's, unscreened. All electrons are taken to have one mean free path λ, which isn't calculated. Correlations that make electrons heavier are left out."], "structure": {"cell": {"a": 7.253, "c": 4.124}, "sites": [["La", "1a", 0, 0, 0], ["Pd", "1c", "1/3", "2/3", 0], ["Pd", "3k", 0.797, 0.203, 0.5], ["Al", "3j", 0.5346, 0.4654, 0], ["Al", "3k", 0.2035, 0.7965, 0.5]], "relaxed_in": "r²SCAN", "starting_structure": "a calculated one from the Alexandria database"}, "values": {"plasma_frequency_eV": 4.74, "rms_fermi_velocity_1e5_m_per_s": 6.33, "resistivity_times_mean_free_path_1e-16_ohm_m2": 14.9, "lowest_plasma_frequency_eV": 3.93, "highest_plasma_frequency_eV": 6.03, "resistivity_times_mean_free_path_along_best_axis_1e-16_ohm_m2": 9.69, "resistivity_times_mean_free_path_along_worst_axis_1e-16_ohm_m2": 20.3}, "ground_state": {"method": "r²SCAN", "program": "dft", "energy_above_hull_meV_per_atom": 29, "magnetic_order": "none"}, "notes_on_the_results": {"notes": ["The plasma frequency is 3.93 eV in the ab plane and 6.03 along c, with a root mean square of 4.74. On their own k-mesh, these sums have 0.37 states per eV and atom at the Fermi level.", "The resistivity times λ is 20.3 × 10⁻¹⁶ Ω m² in the ab plane and 9.69 along c, with a harmonic mean of 14.9."]}, "run_times": {"this_property": ["r²SCAN single point with band energies (11 atoms, 360 k-points, bands at 48 k-points): 31 s on 4 vCPUs (AMD EPYC).", "r²SCAN single point with band energies, 6 runs (11 atoms, 360 k-points): from 12 s (bands at 108 k-points) to 27 s (bands at 629 k-points) on 16 vCPUs (AMD EPYC), summing to 1.9 min.", "BoltzTraP2, band interpolation and Boltzmann transport, 4 runs (11 atoms, 6 bands): from 6 s (48 irreducible k-points) to 13 s (629 irreducible k-points) on 4 vCPUs (Intel Xeon), summing to 33 s.", "Together these used 34 vCPU-minutes."]}}